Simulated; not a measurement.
{"formula": "Cs2NaFeF6", "space_group": "Fm-3m", "property": "lattice thermal conductivity", "of": {"temperature_K": 300}, "method": {"name": "the phonons' Boltzmann equation with three-phonon, four-phonon and isotope scattering but none by spins, and wave-like tunnelling between branches, on forces from r²SCAN+U", "program": "The DFT code, phono3py 4.13 and FourPhonon 1.3, with our own scripts for the force constants", "known_error": "In our test of r²SCAN near 300 K on 7 crystals with such strongly damped phonons, it was typically a factor of 1.4 from the measured value, and mostly too low. None of those was a metal or a magnet, or held hydrogen."}, "notes": ["The conductivity is a mean over directions, for the perfect lattice as it is at 0 K, whether or not that survives to this temperature.", "The force constants were fitted to the forces in 26 randomly displaced supercells, with Born charges found by perturbation theory with PBEsol+U, on the crystal as relaxed in that, with a U of 3.5 eV on Fe.", "The strongest bonds set the cubic forces' share, which says little of a loosely held atom.", "The carriers' medians are weighted by the heat that each mode carries, and that of the free path needn't be the product of the other two. These medians follow whichever modes still carry the heat, so more scattering can raise them.", "Branches are counted from the lowest at each wavevector.", "The phonons' mesh has 729 wavevectors, and a listed mode's share of the heat is that of all its equivalent wavevectors together. The modes nearest Γ also stand for the longer waves that the mesh misses, so their shares, and those of the lowest frequencies, depend on the mesh. The four-phonon rates are sampled at random, so the lifetime and share of a mode that is scattered mostly that way can be far off.", "Tunnelling between branches is in the conductivity, and is left out of the shares of the heat and of the medians.", "The heat capacity and the diffusivity too are the vibrations' alone.", "Wavevectors q are in the reciprocal axes of the conventional cell.", "The remaining notes are on the crystal's structure and ground state.", "The measured crystal that matches it was made under high pressure, and may be only metastable at normal pressure.", "In our tests on five chlorides and bromides, the gap in r²SCAN with a U was up to 1.5 eV too narrow. We have tested no fluoride, whose gap may be several eV too narrow.", "r²SCAN+U can choose the wrong magnetic order, or give one to a crystal that really has none."], "caution": "Some of these results are doubtful; see the notes after them.", "structure": {"cell": {"a": 8.721}, "sites": [["Cs", "8c", 0.25, 0.25, 0.25], ["Na", "4a", 0, 0, 0], ["Fe", "4b", 0.5, 0.5, 0.5], ["F", "24e", 0.275, 0, 0]], "relaxed_in": "r²SCAN+U (U = 2.5 eV on Fe)", "starting_structure": "a measured one from the Crystallography Open Database"}, "values": {"conductivity_W_per_m_K": 1.7, "isotopically_pure_conductivity_W_per_m_K": 1.7, "conductivity_in_100_nm_grains_W_per_m_K": 1.3, "frequency_below_which_heat_is_carried_in_100_nm_grains_cm-1": {"50%": 46, "90%": 136}, "percent_of_heat_by_the_lowest_three_branches_in_100_nm_grains": 81, "lattice_thermal_diffusivity_mm2_per_s": 0.76, "isochoric_heat_capacity_MJ_per_m3_K": 2.25, "heat_carriers": {"median_free_path_nm": 23, "median_speed_km_per_s": 2.1, "median_lifetime_ps": 8.0, "percent_of_heat_capacity_that_carries_half_the_heat": 0.77}, "frequency_below_which_heat_is_carried_cm-1": {"50%": 43, "90%": 90}, "percent_of_heat_by_frequency_cm-1": {"0 to 50": 61, "50 to 100": 29, "100 to 150": 3, "150 to 200": 1, "200 to 250": 0, "250 to 300": 2, "over 300": 3}, "percent_of_heat_by_branch": {"1": 22, "2": 33, "3": 30, "4": 1, "5": 1, "6": 3, "7 to 30": 10}, "modes_that_carry_the_most_heat": [{"branch": 3, "at": "q = (1/9, 1/9, 1/9)", "equivalent_wavevectors": 8, "frequency_cm-1": 30, "speed_km_per_s": 3.9, "lifetime_ps": 20, "percent_of_heat": 10.2}, {"branch": 2, "at": "q = (2/9, 2/9, 0)", "equivalent_wavevectors": 12, "frequency_cm-1": 29, "speed_km_per_s": 2.3, "lifetime_ps": 30, "percent_of_heat": 6.1}, {"branch": 3, "at": "q = (1/3, 1/9, 1/9)", "equivalent_wavevectors": 24, "frequency_cm-1": 52, "speed_km_per_s": 3.3, "lifetime_ps": 8.0, "percent_of_heat": 6.0}, {"branch": 2, "at": "q = (2/9, 0, 0)", "equivalent_wavevectors": 6, "frequency_cm-1": 20, "speed_km_per_s": 2.3, "lifetime_ps": 41, "percent_of_heat": 5.0}, {"branch": 1, "at": "q = (2/9, 0, 0)", "equivalent_wavevectors": 6, "frequency_cm-1": 20, "speed_km_per_s": 2.3, "lifetime_ps": 41, "percent_of_heat": 5.0}, {"branch": 2, "at": "q = (1/3, 1/9, 1/9)", "equivalent_wavevectors": 24, "frequency_cm-1": 32, "speed_km_per_s": 2.1, "lifetime_ps": 14, "percent_of_heat": 4.4}, {"branch": 3, "at": "q = (2/9, 2/9, 0)", "equivalent_wavevectors": 12, "frequency_cm-1": 46, "speed_km_per_s": 3.5, "lifetime_ps": 9.6, "percent_of_heat": 4.3}, {"branch": 2, "at": "q = (1/3, 1/3, 1/9)", "equivalent_wavevectors": 24, "frequency_cm-1": 42, "speed_km_per_s": 2.1, "lifetime_ps": 11, "percent_of_heat": 3.0}], "heat_capacity_weighted_anharmonic_linewidth_percent_of_frequency": 4.8, "that_linewidth_without_four_phonon_scattering_percent": 2.9, "cubic_forces_at_classical_thermal_displacements_percent_of_harmonic": 28, "four_phonon_percent_of_heat_carrying_phonons_scattering": 15, "tunnelling_percent_of_conductivity": 10}, "ground_state": {"method": "r²SCAN+U", "program": "dft", "energy_above_hull_meV_per_atom": 0, "magnetic_order": "antiferromagnetic"}, "notes_on_the_results": {"notes": ["The forces are those of the antiferromagnetic state that was calculated, at 0 K. Its spins then have less symmetry than the crystal, so the fit averages the force constants over their domains, and misses the harmonic forces by 0.6%. Heat that the spins carry is left out, and so is their scattering of phonons. That scattering would lower the lattice's part, above all where the spins are disordered. In our test at 300 K, MnF₂, MnO and MnTe, and NiO and Fe₂O₃ with a U, came out at 0.7 to 1.4 times their measured conductivities, but Cr₂O₃ at 3.4 times.", "The conductivity would be 18% higher without four-phonon scattering, and unchanged in the relaxation-time approximation.", "Our own correction for the longest sound waves, which phono3py's mesh samples poorly, gives 13% of the conductivity.", "The grains' walls are taken to scatter every phonon. The conductivity in grains includes 0.18 W/(m K) of tunnelling, which was calculated again with the walls' scattering added to the modes' widths.", "Tunnelling isn't calculated again for the mean values without four-phonon scattering and with one isotope of each element, but is held at 0.18 W/(m K).", "By the fitted force constants, the lowest optical mode at Γ is 82 cm⁻¹, with 99% of its kinetic energy on Cs; and the lowest mode of the waves that double the cell, at L, is 53 cm⁻¹, moving the atoms mostly across the wavevector, with 69% of its kinetic energy on Cs, 19% on F and 11% on Fe. A mode can be low because its atoms are heavy, so these shares needn't show which atom is held most loosely.", "At 300 K its phonons are strongly damped. Heat then also shifts their frequencies, which is left out, and can change the value by a third or more.", "A separate calculation of its harmonic spectrum, by frozen waves, found no imaginary mode at its own wavevectors."]}, "run_times": {"this_property": ["Drawing of randomly displaced supercells: 1 s on 4 vCPUs (AMD EPYC).", "r²SCAN+U single point, 30 runs (spin-polarised): from 11 s (80 atoms, 2 k-points) to 46 s (100 atoms, 6 k-points) on 16 vCPUs (AMD EPYC), summing to 11 min.", "PBEsol+U single point, 2 runs (20 atoms, spin-polarised): 11 s (36 k-points) and 15 s (108 k-points) on 4 vCPUs (AMD EPYC).", "PBEsol+U relaxation (20 atoms, 36 k-points, spin-polarised, 5 steps): 19 s on 4 vCPUs (AMD EPYC).", "PBEsol+U single point with band energies (20 atoms, 108 k-points, bands at 43 k-points, spin-polarised): 16 s on 16 vCPUs (AMD EPYC).", "PBEsol+U single point with band energies (20 atoms, 108 k-points, bands at 12 k-points, spin-polarised): 27 s on 4 vCPUs (Intel Xeon).", "PBEsol+U DFPT permittivity and Born charges with their ground state (20 atoms, 36 k-points, further k-points of its own for the field's response, spin-polarised): 18 s on 16 vCPUs (AMD EPYC).", "phono3py and FourPhonon, phonon Boltzmann transport with three-phonon scattering and randomly sampled four-phonon processes, after a fit of force constants to given forces (10 atoms, 729 three-phonon q-points): 50 s on 16 vCPUs (AMD EPYC).", "Together these used 3.5 vCPU-hours."]}}